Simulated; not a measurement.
{"formula": "Ti2Pd3Au3", "space_group": "R32", "property": "electric field gradients and quadrupole couplings", "method": {"name": "r²SCAN", "program": "our DFT code", "known_error": "These runs use's own PAW data, which differ from the ground state's."}, "notes": ["The gradients are for atoms at rest. Vzz is the tensor's principal value of largest size. A coupling is the size of eQVzz/h, for the isotope's tabulated quadrupole moment Q (Stone, IAEA, INDC(NDS)-0833, 2021).", "Spin–orbit coupling is left out, which can move the gradients at and beside Au. In our tests it moved some heavy elements' by next to nothing, and Bi's in Bi₂Se₃ by over half."], "caution": "Some of these results are doubtful; see the notes after them.", "structure": {"cell": {"a": 7.158, "c": 8.751}, "sites": [["Ti", "6c", 0, 0, 0.2475], ["Pd", "9d", 0.2488, 0, 0], ["Au", "9e", 0.7464, 0, 0.5]], "relaxed_in": "r²SCAN", "starting_structure": "a calculated one from the Alexandria database"}, "values": {"sites": {"Ti": {"Vzz_1e21_V_per_m2": 0.2, "asymmetry": 0.0, "isotope": "49Ti", "quadrupole_coupling_size_MHz": 1.18, "highest_NQR_line_MHz": 0.252}, "Pd": {"Vzz_1e21_V_per_m2": -6.09, "asymmetry": 0.02, "isotope": "105Pd", "quadrupole_coupling_size_MHz": 97.2, "highest_NQR_line_MHz": 29.1}, "Au": {"Vzz_1e21_V_per_m2": -20.3, "asymmetry": 0.0, "Vzz_axis": "towards a neighbouring Pd", "isotope": "197Au", "quadrupole_coupling_size_MHz": 268, "highest_NQR_line_MHz": 134}}}, "ground_state": {"method": "r²SCAN", "program": "our DFT code", "energy_above_hull_meV_per_atom": 71, "magnetic_order": "none"}, "notes_on_the_results": {"notes": ["Among the atoms of Au, Vzz lies along 3 different directions.", "By Löwdin's projections in our DFT code, Au's d orbitals hold 9.62 electrons, and dxy + dx²−y² − (dxz + dyz)/2 − dz² is +0.03, with z along the axis of Vzz. These counts move charge from anions to cations, so they compare only between sites with like neighbours, and to about 0.03 electron. A positive imbalance makes Vzz more positive, but uneven p orbitals, which aren't counted, often outweigh it.", "The gradient at Pd is what is left of large parts that cancel. In our repeats of gradients over 0.3 × 10²¹ V/m² that passed our other checks, our DFT code's and VASP's sizes differed by over a quarter at 3 of 36 sites of Pd.", "The gradient at Au is less sure than the known error says. Those of linear gold(I) were 11 to 38% too small, and those of square-planar gold(III) up to 1.9 mm/s off, most of all where the measured one is near zero.", "At Ti and Pd, a coarser mesh of k-points may change the gradient by up to a quarter, or by 0.04 × 10²¹ V/m² where it is small."]}, "run_times": {"this_property": ["Our DFT code, r²SCAN single point with electric field gradients (8 atoms, 3,456 k-points): 69 s on 4 vCPUs (Intel Xeon).", "Our DFT code, r²SCAN single point with electric field gradients on a coarser k-mesh as a check (8 atoms, 1,458 k-points): 94 s on 4 vCPUs (Intel Xeon).", "Our DFT code, r²SCAN single point (8 atoms, 686 k-points): 44 s on 4 vCPUs (AMD EPYC).", "Together these used 14 vCPU-minutes."]}}